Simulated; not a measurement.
{"formula": "RaCo2(PO4)2·H2O", "space_group": "C2", "property": "effective masses", "method": {"name": "r²SCAN+U without spin–orbit coupling or phonons, as the bare bands' conductivity masses, averaged over each edge's carriers at 300 K", "program": "The DFT code and BoltzTraP2 26.3.1"}, "notes": ["A carrier's mass is the harmonic mean over directions.", "The distance to the next band is the least at one k-point, among the states within 0.1 eV of the edge.", "The moments are held in their order, which a real crystal may have lost at 300 K. Another order, even of nearly the same energy, can halve or double a heavy mass.", "Values are capped at 50 mₑ. A heavier mass is only rough, and the interpolation's noise can make it far too light.", "These masses can depend strongly on the U, and with the same U two codes differed by a quarter in one of our tests. Real carriers in such a crystal may hop as small polarons, which are left out.", "The remaining notes are on the crystal's structure and ground state.", "Nearly all the compounds of Ra from which the hull is built are copies of like elements' compounds, so a missing competing phase is likelier than usual.", "In our tests on oxides, the gap in r²SCAN with a U missed measured ones by 0.5 eV on average, and was about as often too wide as too narrow.", "r²SCAN+U can choose the wrong magnetic order, or give one to a crystal that really has none."], "caution": "Some of these results are doubtful; see the notes after them.", "values": {"electron_mass_mₑ": "over 50", "electron_masses_by_direction_mₑ": {"along a": "over 50", "along b": "over 50", "normal to the ab plane": "over 50"}, "electron_density_of_states_mass_mₑ": 29, "effective_density_of_conduction_states_at_300_K_per_cm3": 3.9e+21, "distance_to_the_next_conduction_band_of_its_spin_eV": 0.03, "hole_mass_mₑ": 20, "hole_masses_by_direction_mₑ": {"along b": 9.3, "normal to the bc plane": 28, "along c": "over 50"}, "hole_density_of_states_mass_mₑ": 13, "effective_density_of_valence_states_at_300_K_per_cm3": 1.2e+21, "distance_to_the_next_valence_band_of_its_spin_eV": 0.01}, "structure": {"cell": {"a": 9.303, "b": 4.92, "c": 8.474, "beta": 91.71}, "sites": [["Ra", "2a", 0, 0, 0], ["Co", "4c", 0.1685, 0.4391, 0.6445], ["H", "4c", 0.0587, 0.0538, 0.435], ["P", "4c", 0.1538, 0.507, 0.2659], ["O", "2b", 0, 0.1696, 0.5], ["O", "4c", 0.0061, 0.5503, 0.7843], ["O", "4c", 0.1827, 0.2009, 0.2598], ["O", "4c", 0.1824, 0.6331, 0.433], ["O", "4c", 0.2486, 0.1698, 0.8419]], "relaxed_in": "r²SCAN+U (U = 2.3 eV on Co)", "starting_structure": "a guess, made by putting other elements into another crystal's structure, with its cell estimated from like compounds, by learned potentials and a fit to DFT's volumes"}, "ground_state": {"method": "r²SCAN+U", "program": "dft", "energy_above_hull_meV_per_atom": 9, "magnetic_order": "antiferromagnetic"}, "notes_on_the_results": {"notes": ["Electrons: 210 mₑ along a, 1100 along b and 2900 normal to the ab plane, with a harmonic mean of 490. Their density-of-states mass, with all bands and valleys, is 29.1 mₑ. At the edge's own wavevector, the next band of its spin lies 0.07 eV higher. Among the states within 0.1 eV of the edge, that vertical distance falls to about 0.03 eV.", "Holes: 9.26 mₑ along b, 28.3 normal to the bc plane and 180 along c, with a harmonic mean of 20.1. Their density-of-states mass, with all bands and valleys, is 13.3 mₑ. At the edge's own wavevector, the next band of its spin lies 0.07 eV lower. Among the states within 0.1 eV of the edge, that vertical distance falls to about 0.01 eV.", "The magnetic cell is twice as large as the crystal's primitive cell. That folds the bands, so the next band can be the same one, brought from another wavevector."], "on_the_method": {"known_error": "We have no test on magnets or on bands as narrow as its electrons' and holes', whose masses depend strongly on the functional and the U, and whose real carriers often hop as small polarons."}}, "run_times": {"this_property": ["r²SCAN+U single point with band energies, 5 runs (32 atoms, 120 k-points, spin-polarised): from 1.8 min (bands at 1 k-point) to 5.5 min (bands at 320 k-points) on 16 vCPUs (AMD EPYC), summing to 15 min.", "BoltzTraP2, band interpolation and Boltzmann transport (32 atoms, 14 bands, 92 irreducible k-points): 4 s on 4 vCPUs (AMD EPYC).", "Together these used 4.0 vCPU-hours."]}}